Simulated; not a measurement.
{"formula": "RuCuSn4", "space_group": "I4/mcm", "property": "electric field gradients and quadrupole couplings", "method": {"name": "r²SCAN", "program": "dft", "known_error": "In our tests on 74 crystals, 83 quadrupole couplings of various elements lay typically 10% from the measured ones, and within 25% four times in five, though small ones can be far off."}, "notes": ["The gradients are for atoms at rest. Vzz is the tensor's principal value of largest size. A coupling is the size of eQVzz/h, for the isotope's tabulated quadrupole moment Q (Stone, IAEA, INDC(NDS)-0833, 2021).", "Spin–orbit coupling is left out, which can move the gradients at and beside Sn. In our tests it moved some heavy elements' by next to nothing, and Bi's in Bi₂Se₃ by over half.", "The remaining notes are on the crystal's structure and ground state.", "r²SCAN puts grey tin, the reference for Sn, about 0.1 eV per atom too far below white tin, the metal (against the real difference in Mehl et al., arXiv:2010.07168). So a metal's formation energy can be about 0.1 eV too high for each Sn atom, as our fit to measured intermetallics also finds, with a wide scatter. That changes its energy above the hull only where elemental Sn is a competing phase."], "caution": "Some of these results are doubtful; see the notes after them.", "structure": {"cell": {"a": 6.614, "c": 11.057}, "sites": [["Ru", "4a", 0, 0, 0.25], ["Cu", "4c", 0, 0, 0], ["Sn", "16l", 0.1589, 0.6589, 0.1351]], "relaxed_in": "r²SCAN", "starting_structure": "a calculated one from the Alexandria database"}, "values": {"sites": {"Ru": {"Vzz_1e21_V_per_m2": 1.33, "asymmetry": 0.0, "isotope": "101Ru", "quadrupole_coupling_size_MHz": 14.7, "highest_NQR_line_MHz": 4.42}, "Cu": {"Vzz_1e21_V_per_m2": -5.33, "asymmetry": 0.0, "Vzz_axis": "along c (towards a neighbouring Ru)", "isotope": "63Cu", "quadrupole_coupling_size_MHz": 28.4, "highest_NQR_line_MHz": 14.2}, "Sn": {"Vzz_1e21_V_per_m2": 9.78, "asymmetry": 0.9}}}, "ground_state": {"method": "r²SCAN", "program": "dft", "energy_above_hull_meV_per_atom": 50, "magnetic_order": "none"}, "notes_on_the_results": {"notes": ["By Löwdin's projections, Cu's d orbitals hold 9.76 electrons, and dxy + dx²−y² − (dxz + dyz)/2 − dz² is 0.00, with z along the axis of Vzz. These counts move charge from anions to cations, so they compare only between sites with like neighbours, and to about 0.03 electron. A positive imbalance makes Vzz more positive, but uneven p orbitals, which aren't counted, often outweigh it.", "At Ru and Sn, a coarser mesh of k-points may change the gradient by up to a quarter, or by 0.04 × 10²¹ V/m² where it is small.", "Where the asymmetry is near 1, Vzz's sign and axis say little."]}, "run_times": {"this_property": ["r²SCAN single point with electric field gradients (12 atoms, 800 k-points): 13 s on 16 vCPUs (AMD EPYC).", "r²SCAN single point with electric field gradients (12 atoms, 432 k-points): 29 s on 4 vCPUs (AMD EPYC).", "r²SCAN single point (12 atoms, 432 k-points): 28 s on 4 vCPUs (AMD EPYC).", "Together these used 7.3 vCPU-minutes."]}}